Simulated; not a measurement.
{"formula": "ScV5Si5", "space_group": "C2/m", "property": "relaxed structure and formation energy", "method": {"name": "r²SCAN", "program": "dft", "known_error": "On magnetic metals in our tests, it missed measured formation enthalpies by 0.08 eV per atom and volumes by 2% on average. Its competing phases and elements may have used any of our builds. Put on one zero, their energies agreed within 0.13 meV per atom in nine of ten, but about one magnetic run in fifty ended in another state."}, "notes": ["A learned potential took the relaxation's first steps, and DFT finished it. No distortion of lower symmetry was looked for, except any that an order of spins or orbitals brings, so the crystal may be unstable against one.", "The hull is built from a list of measured and predicted phases of these elements, in the same method. Most of those were relaxed by a learned potential and then loosely by DFT, which in a few left the potential's cell as it was.", "In our tests the cohesive energies of 22 transition metals missed by 0.4 eV per atom on average, and a compound carries its elements' errors in proportion.", "The states at the Fermi level are averaged over about 0.1 eV.", "A label such as V1 counts that element's sites, in the structure's order.", "The formation energy is relative to hcp Sc (ferromagnetic in r²SCAN, unlike the real metal; the moments lower that metal by about 40 meV per Sc atom), bcc V and diamond Si.", "Our list of phases has no other structure of this formula, so none was compared.", "The relaxed crystal is itself among the listed phases, one from the Materials Project.", "r²SCAN can give a metal moments that are too large, or that the real one lacks, and can choose the wrong order."], "values": {"formation_energy_eV_per_atom": -0.639, "energy_above_hull_meV_per_atom": 20, "cohesive_energy_eV_per_atom": 5.25, "band_gap_eV": 0.0, "states_at_fermi_level_per_eV_per_atom": 0.53, "unenhanced_sommerfeld_coefficient_mJ_per_K2_per_mol_of_atoms": 1.25, "density_g_per_cm3": 4.88, "volume_Å3_per_atom": 13.62, "magnetic_order": "antiferromagnetic", "kind_of_order_is_decided_in_this_method": true, "net_moment_μB_per_formula_unit": 0.0, "dimensions_of_bonding": 3, "is_polar": false, "nearest_neighbours_Å": {"V–Si": 2.36, "Si–Si": 2.38, "Sc–Si": 2.64}, "neighbours": {"Sc": "7 Si at 2.64 to 2.77 Å and 9 V at 2.97 to 3.27 Å", "V1": "7 Si at 2.39 to 2.73 Å, 6 V (2 at 2.93, 2 at 3.00 and 2 at 3.18 Å) and 1 Sc at 3.07 Å", "V2": "7 Si at 2.54 to 2.80 Å, 7 V at 2.93 to 3.21 Å and 2 Sc at 3.03 Å", "V3": "7 Si at 2.36 to 2.74 Å, 2 Sc at 2.97 Å and 5 V (2 at 3.01, 1 at 3.15 and 2 at 3.18 Å)", "V4": "6 Si at 2.44 to 2.62 Å, 6 V (2 at 2.44 to 2.46 and 4 at 3.00 to 3.21 Å) and 2 Sc at 3.10 and 3.27 Å", "Si1": "2 Si at 2.41 and 2.49 Å, 6 V (2 at 2.50, 2 at 2.52 and 2 at 2.75 Å) and 2 Sc at 2.75 Å", "Si2": "3 Si (1 at 2.38 and 2 at 2.77 Å), 6 V at 2.39 to 2.74 Å and 1 Sc at 2.64 Å", "Si3": "8 V at 2.46 to 2.80 Å, 1 Sc at 2.72 Å and 2 Si at 2.76 Å", "Si4": "6 V at 2.44 to 2.68 Å, 3 Sc (1 at 2.75 and 2 at 2.77 Å) and 2 Si at 2.86 Å", "Si5": "7 V at 2.36 to 2.73 Å and 3 Si (1 at 2.45 and 2 at 2.77 Å)"}, "lowest_mixture_of_other_formulas": [{"formula": "V5Si3", "space_group": "I4/mcm", "share_of_atoms": 0.416, "formation_energy_eV_per_atom": -0.622, "structure_is_from": "the Materials Project"}, {"formula": "Sc2V3Si4", "space_group": "P4_12_12", "share_of_atoms": 0.409, "formation_energy_eV_per_atom": -0.78, "structure_is_from": "the Materials Project"}, {"formula": "VSi2", "space_group": "P6_222", "share_of_atoms": 0.175, "formation_energy_eV_per_atom": -0.464, "structure_is_from": "the Materials Project"}], "energy_above_that_mixture_meV_per_atom": 20}, "structure": {"cell": {"a": 17.798, "b": 4.902, "c": 7.598, "beta": 115.29}, "sites": [["Sc", "4i", 0.1425, 0, 0.256], ["V", "4i", 0.0641, 0, 0.8094], ["V", "4i", 0.3577, 0, 0.9796], ["V", "4i", 0.4377, 0, 0.6816], ["V", "8j", 0.1888, 0.2513, 0.6887], ["Si", "4g", 0, 0.2544, 0], ["Si", "4i", 0.0631, 0, 0.4807], ["Si", "4i", 0.2155, 0, 0.0069], ["Si", "4i", 0.2886, 0, 0.5897], ["Si", "4i", 0.4358, 0, 0.3489]], "relaxed_in": "r²SCAN", "before_relaxation": {"source": "a calculated one from the Materials Project", "space_group": "C2/m", "cell": {"a": 17.88, "b": 4.93, "c": 7.62, "beta": 115.16}, "sites": [["Sc", "4i", 0.1424, 0, 0.2559], ["V", "4i", 0.0646, 0, 0.8103], ["V", "4i", 0.3577, 0, 0.9753], ["V", "4i", 0.4367, 0, 0.6808], ["V", "8j", 0.1887, 0.2517, 0.689], ["Si", "4g", 0, 0.2533, 0], ["Si", "4i", 0.0632, 0, 0.48], ["Si", "4i", 0.2156, 0, 0.0075], ["Si", "4i", 0.288, 0, 0.5879], ["Si", "4i", 0.4358, 0, 0.3464]]}}, "run_times": {"relaxation_and_ground_state": ["The learned potential PET-OMat, first guess at the structure, which DFT may not use (22 atoms): 8 s on 4 vCPUs (Intel Xeon).", "r²SCAN single point, 16 runs (spin-polarised): from 54 s to 14 min (both of those: 44 atoms, 64 k-points, light settings) on 16 vCPUs, summing to 51 min.", "r²SCAN single point, 10 runs (spin-polarised, light settings): from 97 s to 17 min (both of those: 22 atoms, 135 k-points) on 4 vCPUs, summing to 52 min.", "r²SCAN single point, 4 runs (spin-polarised, light settings): from 36 s to 1.9 min (both of those: 44 atoms, 64 k-points) on one H100 GPU, summing to 4.8 min.", "r²SCAN relaxation (22 atoms, 135 k-points, spin-polarised, 5 steps): 39 s on 16 vCPUs (AMD EPYC).", "r²SCAN relaxation (44 atoms, 100 k-points, spin-polarised, 7 steps): 6 s on one H100 GPU.", "r²SCAN single point, 7 runs: from 20 s (22 atoms, 135 k-points, light settings) to 8.6 min (44 atoms, 64 k-points, spin-polarised, light settings) on 4 vCPUs, summing to 20 min.", "r²SCAN single point, 11 runs (spin-polarised): from 11 s (22 atoms, 135 k-points, light settings) to 3.6 min (44 atoms, 64 k-points, light settings) on 16 vCPUs, summing to 13 min.", "r²SCAN single point, with its SCF unconverged (44 atoms, 64 k-points, spin-polarised, light settings): 8.9 min on 4 vCPUs (AMD EPYC 9R45).", "r²SCAN single point with band energies (44 atoms, 180 k-points, bands at 131 k-points, spin-polarised): 7 s on one H100 GPU.", "Together these used 23 vCPU-hours and 5.0 min of an H100."]}}